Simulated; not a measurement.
{"formula": "CaEuPBr", "space_group": "R3m", "property": "Bader charges", "method": {"name": "r²SCAN+rVV10, with Bader's analysis of the density", "program": "our DFT code", "known_error": "In our tests on over 100 crystals, our DFT code's and VASP's mean charges of an element differed by 0.01 e in the median, and by about 0.3 e at most, in perchlorates, where our DFT code's match a calculation with all the electrons."}, "notes": ["A Bader charge is not an oxidation state: in a salt it's usually smaller, and in an alloy it also counts how the atoms share the space.", "Our own script averages the atoms' charges, and gives any maximum of the density on a bond between two like atoms of a non-metal or metalloid to those atoms.", "Electrons between the atoms, as in an electride, count as an atom's unless the density has a maximum there.", "The remaining notes are on the crystal's structure and ground state.", "r²SCAN can make the volume of a compound of divalent Eu 5% too small."], "caution": "The crystal's structure or ground state is in some doubt; see the notes after the results.", "structure": {"cell": {"a": 4.25, "c": 21.191}, "sites": [["Ca", "3a", 0, 0, 0], ["Eu", "3a", 0, 0, 0.4736], ["P", "3a", 0, 0, 0.7343], ["Br", "3a", 0, 0, 0.239]], "relaxed_in": "r²SCAN+rVV10", "starting_structure": "a calculated one from the Open Quantum Materials Database"}, "values": {"mean_charges_e": {"Ca": 1.46, "Eu": 1.38, "P": -1.96, "Br": -0.88}, "mean_basin_volumes_Å3": {"Ca": 14.5, "Eu": 21.4, "P": 36.9, "Br": 37.7}}, "ground_state": {"method": "r²SCAN+rVV10", "program": "our DFT code", "energy_above_hull_meV_per_atom": 8, "magnetic_order": "ferromagnetic", "kind_of_order_is_decided_in_this_method": false}, "notes_on_the_results": {"notes": ["The remaining notes are on the crystal's structure and ground state.", "The magnetic order is undecided, since the lowest states are too close to rank with confidence.", "r²SCAN puts europium's filled 4f states too high, which often closes a gap, and then makes its magnetic order unreliable. In that functional the crystal's electrons nearly fill whole bands, so the real one may well be a semiconductor.", "r²SCAN+rVV10 can choose the wrong magnetic order in a metal."]}, "run_times": {"this_property": ["Our DFT code, r²SCAN+rVV10 single point with Bader charges (4 atoms, 2,048 k-points, spin-polarised): 40 s on 16 vCPUs (Intel Xeon)."]}}